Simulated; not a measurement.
{"formula": "CdMnH2F8", "space_group": "C2/m", "property": "magnetic ground state among collinear orders", "method": {"name": "r²SCAN+U+rVV10 (U = 1.7 eV on Mn)", "program": "dft", "known_error": "On oxides and halides with a U in our tests, it told rightly whether a magnet has a net moment or is an antiferromagnet in 158 of 184, missed measured ordered moments by 0.3 μB on average, and gave an order to 10 of 11 that really have none. Its competing phases and elements may have used any of our builds. Put on one zero, their energies agreed within 0.13 meV per atom in nine of ten, but about one magnetic run in fifty ended in another state."}, "notes": ["The moments are spins alone, and a site's is that within a sphere whose radius is about 0.4 of its atom's shortest bond.", "In our tests on five chlorides and bromides, the gap in r²SCAN with a U was up to 1.5 eV too narrow. We have tested no fluoride, whose gap may be several eV too narrow."], "caution": "Some of these results are doubtful; see the notes after them.", "values": {"magnetic_order": "ferromagnetic", "kind_of_order_is_decided_in_this_method": false, "net_moment_μB_per_formula_unit": 3.0, "magnetisation_T": 0.25, "site_moments_μB": {"Mn": 2.5}, "list_of_orders": [{"order": "spins opposed in half of the Mn–Mn pairs at 4.85 Å and all at 6.38 Å", "energy_meV_per_magnetic_atom": -0.2}, {"order": "spins opposed in none of the Mn–Mn pairs at 4.85 Å and all at 6.38 Å", "energy_meV_per_magnetic_atom": -0.1}, {"order": "spins opposed in all of the Mn–Mn pairs at 4.85 Å and all at 6.38 Å", "energy_meV_per_magnetic_atom": -0.1}, {"order": "spins opposed in half of the Mn–Mn pairs at 4.85 Å and none at 6.38 Å", "energy_meV_per_magnetic_atom": 0.0}, {"order": "parallel spins", "energy_meV_per_magnetic_atom": 0}]}, "structure": {"cell": {"a": 7.986, "b": 5.511, "c": 6.376, "beta": 94.32}, "sites": [["Cd", "2a", 0, 0, 0], ["Mn", "2c", 0, 0, 0.5], ["H", "4i", 0.2767, 0, 0.7724], ["F", "4i", 0.2252, 0, 0.5496], ["F", "4i", 0.2793, 0, 0.9278], ["F", "8j", 0.0121, 0.2243, 0.2926]], "relaxed_in": "r²SCAN+U+rVV10 (U = 1.7 eV on Mn)", "starting_structure": "a calculated one from the Alexandria database"}, "ground_state": {"method": "r²SCAN+U+rVV10", "program": "dft", "energy_above_hull_meV_per_atom": 60}, "notes_on_the_results": {"notes": ["By their coarse meshes of k-points, the list's energies can be several meV off.", "The lowest orders that were compared lie within 1 meV per magnetic atom of each other, so in this method the crystal would order only below about 10 K, if at all, unless other pairs of spins couple more strongly.", "The magnetic order is undecided, since the lowest states are too close to rank with confidence. One of them has opposed spins and no net moment, and the values are for another.", "No state is clearly lower than this one, of those found from seven collinear starts. The list's distances and energies, per Mn, are from rougher runs with fewer k-points, on the structure relaxed from parallel spins. With the full k-points, and relaxed only where that promised a gain, the best other state lies 0.2 meV per Mn lower. That is so slight that parallel spins are shown by convention. The gap depends on the order: in r²SCAN+U+rVV10 and on the same k-points, another state, with opposed spins and no net moment, has a gap that is 0.27 eV wider. The list leaves out further states, from +0.1 up."]}}